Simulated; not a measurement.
{"formula": "PdAuGa4", "space_group": "I4_1/amd", "property": "plasma frequency and Fermi velocity", "method": {"name": "r²SCAN", "program": "The DFT code and BoltzTraP2 26.3.1", "known_error": "In our tests on 28 metals, its plasma frequencies missed the measured ones by 13% in the median and were mostly too high, most of all in the magnets Fe and FeSn, at 1.7 and 2.6 times the measured."}, "notes": ["BoltzTraP2 interpolated the bands from 1590 irreducible k-points. The sums over the Fermi surface are at 300 K, without spin–orbit coupling. The plasma frequency is Drude's, unscreened. All electrons are taken to have one mean free path λ, which isn't calculated. Correlations that make electrons heavier are left out."], "values": {"plasma_frequency_eV": 7.52, "rms_fermi_velocity_1e5_m_per_s": 10.8, "resistivity_times_mean_free_path_1e-16_ohm_m2": 9.85, "lowest_plasma_frequency_eV": 7.31, "highest_plasma_frequency_eV": 7.63, "resistivity_times_mean_free_path_along_best_axis_1e-16_ohm_m2": 9.55, "resistivity_times_mean_free_path_along_worst_axis_1e-16_ohm_m2": 10.5}, "structure": {"origin_choice": 2, "cell": {"a": 6.026, "c": 11.955}, "sites": [["Pd", "4a", 0, 0.75, 0.125], ["Au", "4b", 0, 0.25, 0.375], ["Ga", "16f", 0.2387, 0, 0]], "relaxed_in": "r²SCAN", "starting_structure": "a calculated one from the Alexandria database"}, "ground_state": {"method": "r²SCAN", "program": "dft", "energy_above_hull_meV_per_atom": 3, "magnetic_order": "none"}, "notes_on_the_results": {"notes": ["The plasma frequency is 7.63 eV in the ab plane and 7.31 along c, with a root mean square of 7.52. On their own k-mesh, these sums have 0.34 states per eV and atom at the Fermi level.", "The resistivity times λ is 9.55 × 10⁻¹⁶ Ω m² in the ab plane and 10.5 along c, with a harmonic mean of 9.85.", "The remaining notes are on the crystal's structure and ground state.", "The crystal's relaxation began in space group Imma with 12 atoms in the primitive cell, and ended within 0.03 Å of the higher symmetry of space group I4_1/amd."]}, "run_times": {"this_property": ["r²SCAN single point with band energies (12 atoms, 200 k-points, bands at 46 k-points): 21 s on 4 vCPUs (AMD EPYC).", "r²SCAN single point with band energies, 9 runs (12 atoms, 200 k-points): from 12 s (bands at 100 k-points) to 40 s (bands at 320 k-points) on 16 vCPUs (AMD EPYC), summing to 3.9 min.", "BoltzTraP2, band interpolation and Boltzmann transport, 5 runs (12 atoms): from 13 s (8 bands, 46 irreducible k-points) to 29 s (8 bands, 1,590 irreducible k-points) on 4 vCPUs (AMD EPYC), summing to 91 s.", "Together these used 69 vCPU-minutes."]}}